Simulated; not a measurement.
{"formula": "Ca3SeS2", "space_group": "Immm", "property": "relaxed structure and formation energy", "method": {"name": "r²SCAN", "program": "dft", "known_error": "On compounds other than oxides and halides in our tests, it missed measured formation enthalpies by 0.06 eV per atom and volumes by 1.6% on average. Its competing phases and elements may have used one too. Put on one zero, their energies agreed within 0.13 meV per atom in nine of ten, but about one magnetic run in fifty ended in another state."}, "notes": ["A learned potential took the relaxation's first steps, and DFT finished it. No distortion of lower symmetry was looked for, except any that an order of spins or orbitals brings, so the crystal may be unstable against one.", "The hull is built from a list of measured and predicted phases of these elements, in the same method. Most of those were relaxed by a learned potential and then loosely by DFT, which in a few left the potential's cell as it was.", "A label such as Ca1 counts that element's sites, in the structure's order.", "The formation energy is relative to fcc Ca, trigonal Se and orthorhombic S₈.", "The gap in r²SCAN is typically 20 to 30% too narrow, by our tests."], "caution": "Some of these results are doubtful; see the notes after them.", "structure": {"cell": {"a": 4.08, "b": 5.783, "c": 12.256}, "sites": [["Ca", "2a", 0, 0, 0], ["Ca", "4i", 0, 0, 0.3273], ["Se", "2d", 0.5, 0, 0.5], ["S", "4j", 0.5, 0, 0.1661]], "relaxed_in": "r²SCAN", "before_relaxation": {"source": "a calculated one from the Alexandria database", "space_group": "Immm", "cell": {"a": 4.095, "b": 5.807, "c": 12.305}, "sites": [["Ca", "2a", 0, 0, 0], ["Ca", "4i", 0, 0, 0.327], ["Se", "2d", 0.5, 0, 0.5], ["S", "4j", 0.5, 0, 0.1661]]}}, "values": {"formation_energy_eV_per_atom": -2.407, "energy_above_hull_meV_per_atom": 9, "cohesive_energy_eV_per_atom": 4.85, "band_gap_eV": 2.63, "gap_is_direct": false, "least_direct_gap_eV": 3.18, "density_g_per_cm3": 3.02, "volume_Å3_per_atom": 24.1, "magnetic_order": "none", "dimensions_of_bonding": 3, "is_polar": false, "nearest_neighbours_Å": {"Ca–S": 2.84, "Ca–Se": 2.89}, "neighbours": {"Ca1": "4 S at 2.88 Å and 2 Se at 2.89 Å [CaS₄Se₂ octahedron]", "Ca2": "4 S (2 at 2.84 and 2 at 2.89 Å) and 2 Se at 2.94 Å [CaS₄Se₂ octahedron]", "Se": "6 Ca (2 at 2.89 and 4 at 2.94 Å)", "S": "6 Ca (2 at 2.84, 2 at 2.88 and 2 at 2.89 Å)"}, "lowest_mixture_of_other_formulas": [{"formula": "CaS", "space_group": "Fm-3m", "share_of_atoms": 0.667, "formation_energy_eV_per_atom": -2.461, "structure_is_from": "the Materials Project"}, {"formula": "CaSe", "space_group": "Fm-3m", "share_of_atoms": 0.333, "formation_energy_eV_per_atom": -2.324, "structure_is_from": "the Materials Project"}], "energy_above_that_mixture_meV_per_atom": 9}, "notes_on_the_results": {"notes": ["Through its 2 Se and 4 S, each Ca shares edges with 12 Ca, and corners with 6 Ca (Ca–S/Se–Ca 177 to 180°).", "Another structure of this formula, one from OQMD in space group P-3m1, lies 2 meV per atom below the crystal, which counts as a tie, and has nearly the same volume.", "No moments survive from a start with parallel spins.", "The band gap is indirect, from Γ to the zone-boundary point k = (0.5, 0, 0.5). The least direct gap lies at the zone-boundary point k = (0, 0, 1). Here k is in the reciprocal axes of the conventional cell."]}, "run_times": {"relaxation_and_ground_state": ["The learned potential PET-MAD, first guess at the structure, which DFT may not use (6 atoms): 16 s on 4 vCPUs (AMD EPYC).", "r²SCAN single point, 2 runs (6 atoms): 8 s (64 k-points, spin-polarised) and 9 s (243 k-points) on 4 vCPUs (AMD EPYC).", "r²SCAN relaxation (6 atoms, 64 k-points, 4 steps): 8 s on 4 vCPUs (AMD EPYC).", "r²SCAN single point with band energies, 3 runs (6 atoms, 64 k-points): from 5 s (bands at 17 k-points) to 14 s (bands at 92 k-points) on 4 vCPUs (AMD EPYC), summing to 26 s.", "Together these used 4.5 vCPU-minutes."]}}